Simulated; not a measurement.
{"formula": "LaSc4Te6", "space_group": "Cmcm", "property": "Bader charges", "method": {"name": "r²SCAN+rVV10, with Bader's analysis of the density", "program": "our DFT code", "known_error": "In our tests on over 100 crystals, our DFT code's and VASP's mean charges of an element differed by 0.01 e in the median, and by about 0.3 e at most, in perchlorates, where our DFT code's match a calculation with all the electrons."}, "notes": ["Sites are numbered by element in the order of the structure's list, and are given only where an element's atoms differ by 0.05 e or more.", "A Bader charge is not an oxidation state: in a salt it's usually smaller, and in an alloy it also counts how the atoms share the space.", "Our own script averages the atoms' charges, and gives any maximum of the density on a bond between two like atoms of a non-metal or metalloid to those atoms.", "Electrons between the atoms, as in an electride, count as an atom's unless the density has a maximum there.", "The values leave out spin–orbit coupling."], "values": {"mean_charges_e": {"La": 1.68, "Sc": 1.57, "Te": -1.32}, "charges_of_unlike_sites_e": {"Te1": -1.46, "Te2": -1.15, "Te3": -1.43, "Te4": -1.24}, "mean_basin_volumes_Å3": {"La": 23.1, "Sc": 12.4, "Te": 39.0}}, "structure": {"cell": {"a": 4.196, "b": 13.658, "c": 21.386}, "sites": [["La", "4c", 0, 0.1542, 0.25], ["Sc", "8f", 0, 0.0931, 0.6226], ["Sc", "8f", 0, 0.3557, 0.5357], ["Te", "4a", 0, 0, 0], ["Te", "4c", 0, 0.8303, 0.25], ["Te", "8f", 0, 0.2663, 0.0898], ["Te", "8f", 0, 0.455, 0.658]], "relaxed_in": "r²SCAN+rVV10", "starting_structure": "a calculated one from the Alexandria database"}, "ground_state": {"method": "r²SCAN+rVV10", "program": "our DFT code", "energy_above_hull_meV_per_atom": 38, "magnetic_order": "none"}, "run_times": {"this_property": ["Our DFT code, r²SCAN+rVV10 single point with Bader charges (22 atoms, 160 k-points): 67 s on 16 vCPUs (Intel Xeon)."]}}